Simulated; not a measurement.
{"formula": "CoTa2O6", "space_group": "P321", "property": "band gap and magnetic moments under pressure", "method": {"name": "r²SCAN+U (U = 2.3 eV on Co), from cells of slightly less and more volume with the shape and atoms relaxed, at 0 K", "program": "dft", "known_error": "In our tests of r²SCAN on nine mostly stiff crystals without moments, the gap's dE/d ln V was on average 1.0 eV from the measured one and its dE/dP 7 meV per GPa, though a soft crystal's error per GPa can be many times that, and those tests say nothing of a magnet's slopes."}, "notes": ["The slopes leave out spin–orbit coupling, which can change them.", "The remaining notes are on the crystal's structure and ground state.", "In our tests on oxides, the gap in r²SCAN with a U missed measured ones by 0.5 eV on average, and was about as often too wide as too narrow.", "r²SCAN+U can choose the wrong magnetic order, or give one to a crystal that really has none."], "caution": "The crystal's structure or ground state is in some doubt; see the notes after the results.", "structure": {"cell": {"a": 8.715, "c": 4.56}, "sites": [["Co", "1a", 0, 0, 0], ["Co", "2d", "1/3", "2/3", 0.4943], ["Ta", "3e", 0.6394, 0, 0], ["Ta", "3f", 0.3054, 0, 0.5], ["O", "6g", 0.0992, 0.542, 0.7387], ["O", "6g", 0.1127, 0.8791, 0.7635], ["O", "6g", 0.2102, 0.7804, 0.2568]], "relaxed_in": "r²SCAN+U (U = 2.3 eV on Co)", "starting_structure": "a calculated one from the Alexandria database"}, "values": {"gap_slope_with_pressure_meV_per_GPa": -9.3, "gap_slope_with_log_volume_eV": 2.06, "least_direct_gap_slope_with_log_volume_eV": 2.28, "log_moment_slope_with_log_volume": 0.03, "hydrostatic_bulk_modulus_GPa": 223}, "ground_state": {"method": "r²SCAN+U", "program": "dft", "energy_above_hull_meV_per_atom": 12, "band_gap_eV": 3.12, "band_gap_with_spin_orbit_eV": 3.08, "magnetic_order": "ferrimagnetic", "kind_of_order_is_decided_in_this_method": false}, "notes_on_the_results": {"notes": ["With 2% less and more volume (steps of 0.02 in ln V), and the shape and atoms relaxed, in the same magnetic order, the pressure changes by +4.64 and −4.27 GPa, which is a bulk modulus of 223 GPa. Each 1% of volume changes a by 0.35% and c by 0.31%.", "The r²SCAN+U gap changes by −40 meV when squeezed and by +43 meV when stretched, so dE/d ln V is 2.06 eV and dE/dP is −9.3 meV per GPa.", "The least direct gap changes by −44 meV when squeezed and by +47 meV when stretched, so its dE/d ln V is 2.28 eV and its dE/dP is −10.2 meV per GPa.", "The integral of the spin density's size, which is 0.34 μB per atom, changes by −0.07% when squeezed and by +0.06% when stretched, so d ln m/d ln V is 0.03. The net moment doesn't change.", "The remaining notes are on the crystal's structure and ground state.", "The crystal lies 12 meV per atom above another structure of this formula, one from the Materials Project in space group P4_2/mnm.", "The magnetic order is undecided, since the lowest states are too close to rank with confidence."]}, "run_times": {"this_property": ["r²SCAN+U relaxation in a fixed cell, 5 runs (27 atoms, 180 k-points, spin-polarised): from 94 s (2 steps) to 4.7 min (5 steps) on 16 vCPUs (Intel Xeon), summing to 15 min.", "r²SCAN+U single point with band energies, 3 runs (27 atoms, 180 k-points, bands at 28 k-points, spin-polarised): 56 to 79 s each on 16 vCPUs (Intel Xeon), summing to 3.4 min.", "Together these used 4.8 vCPU-hours."]}}